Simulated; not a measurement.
{"formula": "Sr2ScSbO6", "space_group": "P2_1/c", "property": "point defect", "of": {"defect": "O vacancy", "site": ["O", "4e", 0.3098, 0.2333, 0.0297]}, "method": {"name": "HSE06 supercell at one k-point, with the atoms held where r²SCAN left them after a search in PBEsol, and corrected for its size", "program": "VASP 6.6.1, with our DFT code for the band gap and the permittivities, and pydefect 0.10.1 for the correction", "known_error": "Seven anion vacancies' levels were 0.5 eV from measured ones on average."}, "notes": ["Charges from +2 to 0 were calculated, in a supercell of 80 atoms whose images lie 11.4 Å apart. There, at one mean-value k-point, away from Γ, VASP relaxed nine defect structures with PBEsol, and then, with r²SCAN, the best at each charge that the defect held. A relaxation stops, often at its first step in the second functional, once it is predicted to gain under 4 meV more in the first or 8 meV in the second, and that gain is counted. One that runs out of steps may have up to 50 meV left. The size correction (after Kumagai and Oba) uses a static permittivity of 18 to 21 by axis. Of three sites it is on the one that is lowest at a charge of +2, by 0.01 and 0.01 eV in PBEsol. Its other charges were started only there, and on another site its levels may differ.", "VASP then ran HSE06 on three of the defect's structures and on the perfect cell, with the atoms held. Those are the states that were stable in r²SCAN or might become so, and the hybrid hasn't tested any other charge. The valence-band top is the perfect cell's highest level, moved by r²SCAN's step from its k-point to the true top, and the gap of 5.7 eV is HSE06's by our DFT code. These values leave out spin–orbit coupling, which hardly changes the ground state's gap.", "The remaining notes are on the crystal's structure and ground state.", "The gap in r²SCAN is typically 20 to 30% too narrow, by our tests."], "caution": "Some of these results are doubtful; see the notes after them.", "values": {"host_band_gap_eV": 5.71, "stable_charges": [2, 0], "further_charges_may_be_stable": true, "transition_levels": [{"charges": "+2/0", "above_valence_band_eV": 2.66, "below_conduction_band_eV": 3.05}]}, "structure": {"cell": {"a": 5.7, "b": 5.689, "c": 9.848, "beta": 125.3}, "sites": [["Sr", "4e", 0.254, 0.0167, 0.7503], ["Sc", "2a", 0, 0, 0], ["Sb", "2d", 0.5, 0, 0.5], ["O", "4e", 0.2001, 0.0074, 0.2568], ["O", "4e", 0.2641, 0.7212, 0.0296], ["O", "4e", 0.3098, 0.2333, 0.0297]], "relaxed_in": "r²SCAN", "starting_structure": "a calculated one from the Materials Project"}, "ground_state": {"method": "r²SCAN", "program": "our DFT code", "energy_above_hull_meV_per_atom": 0, "magnetic_order": "none"}, "notes_on_the_results": {"notes": ["As the Fermi level rises through the gap, the defect's charge goes from +2 to 0. (+2/0) lies 2.66 eV above the valence-band top and 3.05 eV below the conduction-band bottom. It takes more than one electron at once, but there the charge +1 lies 0.02 eV higher, so near that a negative U isn't shown. No negative state was found to be stable in the gap.", "Counting from the valence-band top, the study from r²SCAN's energies, in the same gap, has (+2/+1) at 2.59 eV; (+1/0) at 2.63 eV.", "At a charge of +2, its nearest Sb (at first 1.98 Å away) moves about 0.15 Å outwards, and its nearest Sc (at first 2.09 Å away) moves about 0.2 Å outwards. At a charge of 0, its nearest Sb (at first 1.98 Å away) moves about 0.2 Å inwards, and its nearest Sc (at first 2.09 Å away) moves about 0.1 Å outwards.", "No run was made at a negative charge, since the search stops where PBEsol shows no level of the defect's own for more electrons, so such a state isn't ruled out.", "HSE06 often makes so wide a gap too narrow, by a few tenths of an eV or, in the widest, by over 2 eV, so levels may lie further from one edge or both than is given, and one just inside the true gap may be missed."]}, "run_times": {"this_property": ["Our DFT code, r²SCAN single point (20 atoms, 36 k-points): 11 s on 4 vCPUs (Intel Xeon 6975P-C).", "Our DFT code, HSE06 single point with band energies (20 atoms, 24 k-points, bands at 3 k-points): 95 s on 16 vCPUs (Intel Xeon).", "Our DFT code, r²SCAN single point with band energies (20 atoms, 80 k-points, bands at 4 k-points): 30 s on 4 vCPUs (Intel Xeon).", "Our DFT code, r²SCAN DFPT Γ-point phonons, permittivity and Born charges with their ground state (20 atoms, 36 k-points, further k-points of its own for the field's response): 43 s on 16 vCPUs (AMD EPYC).", "pydefect, finite-size charge corrections, 10 runs: 2 to 4 s each on 4 vCPUs (Intel Xeon), summing to 24 s.", "Its runs, timed or not, include those on the perfect crystal, and the semilocal search for the defect's structures."]}}